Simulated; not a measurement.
{"formula": "BaMgIn2Ga2", "space_group": "P-3m1", "property": "electric field gradients and quadrupole couplings", "method": {"name": "r²SCAN", "program": "dft", "known_error": "In our tests on 74 crystals, 83 quadrupole couplings of various elements lay typically 10% from the measured ones, and within 25% four times in five, though small ones can be far off."}, "notes": ["The gradients are for atoms at rest. Vzz is the tensor's principal value of largest size. A coupling is the size of eQVzz/h, for the isotope's tabulated quadrupole moment Q (Stone, IAEA, INDC(NDS)-0833, 2021).", "Spin–orbit coupling is left out, which can move the gradients at and beside In. In our tests it moved some heavy elements' by next to nothing, and Bi's in Bi₂Se₃ by over half."], "caution": "Some of these results are doubtful; see the notes after them.", "structure": {"cell": {"a": 4.843, "c": 7.726}, "sites": [["Ba", "1a", 0, 0, 0], ["Mg", "1b", 0, 0, 0.5], ["In", "2d", "1/3", "2/3", 0.3118], ["Ga", "2d", "1/3", "2/3", 0.6971]], "relaxed_in": "r²SCAN", "starting_structure": "a calculated one from the Alexandria database"}, "values": {"sites": {"Ba": {"Vzz_1e21_V_per_m2": -2.03, "asymmetry": 0.0, "isotope": "137Ba", "quadrupole_coupling_size_MHz": 11.6, "highest_NQR_line_MHz": 5.81}, "Mg": {"Vzz_1e21_V_per_m2": 0.12, "asymmetry": 0.0, "isotope": "25Mg", "quadrupole_coupling_size_MHz": 0.586, "highest_NQR_line_MHz": 0.176}, "In": {"Vzz_1e21_V_per_m2": 5.21, "asymmetry": 0.0, "isotope": "115In", "quadrupole_coupling_size_MHz": 97.3, "highest_NQR_line_MHz": 16.2}, "Ga": {"Vzz_1e21_V_per_m2": 2.57, "asymmetry": 0.0, "Vzz_axis": "along c (towards a neighbouring In)", "isotope": "69Ga", "quadrupole_coupling_size_MHz": 10.6, "highest_NQR_line_MHz": 5.32}}}, "ground_state": {"method": "r²SCAN", "program": "dft", "energy_above_hull_meV_per_atom": 96, "magnetic_order": "none"}, "notes_on_the_results": {"notes": ["At Ga, a coarser mesh of k-points changes the gradient by 8%.", "By Löwdin's projections, Ga's p orbital along the axis of Vzz holds 0.72 electrons, and the two across it 0.79 each on average. These counts move charge from anions to cations, so they compare only between sites with like neighbours, and to about 0.03 electron. In our tests an imbalance of under 0.2 electron followed the gradient poorly.", "At Ba, Mg and In, a coarser mesh of k-points may change the gradient by up to a quarter, or by 0.04 × 10²¹ V/m² where it is small."]}, "run_times": {"this_property": ["r²SCAN single point with electric field gradients (6 atoms, 3,179 k-points): 16 s on 16 vCPUs (AMD EPYC).", "r²SCAN single point with electric field gradients (6 atoms, 1,521 k-points): 20 s on 4 vCPUs (AMD EPYC).", "r²SCAN single point (6 atoms, 700 k-points): 13 s on 4 vCPUs (AMD EPYC).", "Together these used 6.5 vCPU-minutes."]}}